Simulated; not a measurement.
{"formula": "KMnSn3O8", "space_group": "Cm", "property": "orbital make-up of the electronic states", "method": {"name": "r²SCAN+U (U = 1.7 eV on Mn), with Löwdin's projections of the states", "program": "our DFT code", "known_error": "In our tests on eleven compounds of Cr to Ni, VASP's U, which acts on other orbitals than our DFT code's, gave the d states 1 to 9 points more of the valence edge, in one made the lowest empty state another band's, and moved the d states' centre up by up to 0.4 eV and the anion's p down by up to 0.6 in the five where those were compared, while another choice of orbitals often changes a share by 10 to 60% of itself."}, "notes": ["Our DFT code projects the states on free atoms' orbitals, made orthogonal by Löwdin's method, and our own script averages over energy, so counts and shares are approximate.", "A shell's centre is the mean energy of the middle 80% of its filled states, over all its element's atoms, and its marks are the means around their 10% and 90% points. Its count includes its share of the bonds, so a formally empty shell has one too.", "What a shell has below the lowest energy that is counted, as in the 2s bands of N, O and F, is left out, so its count can be short.", "Energies are from the valence-band top, and states are counted down to −12 eV, or −17 for K 3p and Sn 5s. A shell may have gaps between its marks, so its centre is a mean and needn't be a level. Weight in a distant band can pull a mark far out, and the centre too.", "The U lowers the filled states of the shell that it acts on and raises the empty ones, so these figures depend on its size.", "The shares of the highest filled and the lowest empty state are means over any states that are degenerate with them. Those within 0.3 eV can differ, since a flatter band nearby can outweigh that state.", "The rest of the states lies in shells that aren't named, such as most elements' outer s, or in no orbital, as between the atoms. Most metals' empty p shells aren't projected on, so their neighbours' counts and shares take in part of that weight.", "These states are calculated without spin–orbit coupling, which would split Sn 5p.", "The remaining notes are on the crystal's structure and ground state.", "In our tests on oxides, the gap in r²SCAN with a U missed measured ones by 0.5 eV on average, and was about as often too wide as too narrow.", "r²SCAN+U can choose the wrong magnetic order, or give one to a crystal that really has none."], "caution": "The crystal's structure or ground state is in some doubt; see the notes after the results.", "structure": {"cell": {"a": 14.482, "b": 3.209, "c": 10.243, "beta": 134.04}, "sites": [["K", "2a", 0, 0, 0], ["Mn", "2a", 0.3189, 0, 0.1718], ["Sn", "2a", 0.1287, 0, 0.4683], ["Sn", "2a", 0.6564, 0, 0.8202], ["Sn", "2a", 0.8348, 0, 0.4954], ["O", "2a", 0.0288, 0, 0.6941], ["O", "2a", 0.2883, 0, 0.9541], ["O", "2a", 0.323, 0, 0.3609], ["O", "2a", 0.3288, 0, 0.6252], ["O", "2a", 0.6382, 0, 0.3401], ["O", "2a", 0.6585, 0, 0.6233], ["O", "2a", 0.6814, 0, 0.0389], ["O", "2a", 0.9406, 0, 0.2821]], "relaxed_in": "r²SCAN+U (U = 1.7 eV on Mn)", "starting_structure": "a calculated one from the Materials Project"}, "values": {"filled_shells": {"K 3p": {"electrons_per_atom": 6.0, "centre_eV": -14.12, "lower_mark_eV": -14.5, "upper_mark_eV": -13.9}, "Mn 3d": {"electrons_per_atom": 4.9, "centre_eV": -4.46, "lower_mark_eV": -6.6, "upper_mark_eV": -1.9}, "Sn 5s": {"electrons_per_atom": 0.6, "centre_eV": -8.59, "lower_mark_eV": -9.4, "upper_mark_eV": -6.2}, "Sn 5p": {"electrons_per_atom": 0.9, "centre_eV": -6.0, "lower_mark_eV": -7.4, "upper_mark_eV": -4.2}, "O 2p": {"electrons_per_atom": 5.1, "centre_eV": -4.47, "lower_mark_eV": -7.5, "upper_mark_eV": -2.6}}, "shares_within_0.3_eV_of_the_valence_band_top_percent": {"O 2p": 60, "Mn 3d": 37, "Sn 5p": 1, "the rest": 2}, "shares_within_0.3_eV_of_the_conduction_band_bottom_percent": {"Mn 3d": 50, "O 2p": 30, "Sn 5s": 7, "Sn 5p": 3, "the rest": 10}, "shares_of_the_highest_filled_state_percent": {"O 2p": 62, "Mn 3d": 36, "Sn 5p": 1, "the rest": 1}, "shares_of_the_lowest_empty_state_percent": {"Mn 3d": 50, "O 2p": 25, "Sn 5s": 9, "Sn 5p": 4, "the rest": 12}, "other_spins_edge_below_the_valence_band_top_eV": 2.2, "other_spins_edge_above_the_conduction_band_bottom_eV": 0.37, "top_and_bottom_have_opposite_spins": false}, "ground_state": {"method": "r²SCAN+U", "program": "our DFT code", "energy_above_hull_meV_per_atom": 27, "magnetic_order": "ferromagnetic", "kind_of_order_is_decided_in_this_method": false}, "notes_on_the_results": {"notes": ["The highest energy at which K 3p holds most of the states is −13.76 eV, and the next band begins 4.25 eV above that.", "The remaining notes are on the crystal's structure and ground state.", "Another structure of this formula, one from the Materials Project in space group P1, lies 14 meV per atom below the crystal.", "The magnetic order is undecided, since the lowest states are too close to rank with confidence.", "The gap depends on the order: in r²SCAN+U and on the same k-points, another state, with opposed spins and no net moment, has a gap that is 0.13 eV wider.", "The electrons with a U may settle in several states, and this is the lowest that a search found in this cell."]}, "run_times": {"this_property": ["Our DFT code, r²SCAN+U single point with density of states (13 atoms, 10×10×10 k-mesh, 18×18×18 k-mesh for the density of states, spin-polarised): 13 min on 16 vCPUs (Intel Xeon)."]}}